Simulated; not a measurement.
{"formula": "NiVO4", "space_group": "Imma", "property": "effective masses", "method": {"name": "r²SCAN+U without spin–orbit coupling or phonons, as the bare bands' conductivity masses, averaged over each edge's carriers at 300 K", "program": "The DFT code and BoltzTraP2 26.3.1", "known_error": "We have no test on magnets, whose masses depend strongly on the functional and the U."}, "notes": ["A carrier's mass is the harmonic mean over directions.", "The distance to the next band is the least at one k-point, among the states within 0.1 eV of the edge.", "The masses are averaged over magnetic domains.", "The moments are held in their order, which a real crystal may have lost at 300 K. Another order, even of nearly the same energy, can halve or double a heavy mass.", "These masses can depend strongly on the U, and with the same U two codes differed by a quarter in one of our tests. Real carriers in such a crystal may hop as small polarons, which are left out.", "The remaining notes are on the crystal's structure and ground state.", "In our tests on oxides, the gap in r²SCAN with a U missed measured ones by 0.5 eV on average, and was about as often too wide as too narrow.", "r²SCAN+U can choose the wrong magnetic order, or give one to a crystal that really has none."], "caution": "Some of these results are doubtful; see the notes after them.", "values": {"electron_mass_mₑ": 2.7, "electron_masses_by_direction_mₑ": {"along b": 1.0, "along a": 9.5, "along c": 29}, "electron_density_of_states_mass_mₑ": 7.5, "effective_density_of_conduction_states_at_300_K_per_cm3": 5.2e+20, "distance_to_the_next_conduction_band_of_its_spin_eV": 0.13, "hole_mass_mₑ": 1.8, "hole_masses_by_direction_mₑ": {"along b": 1.1, "along a": 1.6, "along c": 7.8}, "hole_density_of_states_mass_mₑ": 2.3, "effective_density_of_valence_states_at_300_K_per_cm3": 8.5e+19, "distance_to_the_next_valence_band_of_its_spin_eV": 0.35}, "structure": {"cell": {"a": 5.715, "b": 6.108, "c": 6.813}, "sites": [["Ni", "4c", 0.25, 0.25, 0.25], ["V", "4e", 0, 0.25, 0.7084], ["O", "8h", 0, 0.052, 0.2369], ["O", "8i", 0.2365, 0.25, 0.5621]], "relaxed_in": "r²SCAN+U (U = 2.4 eV on Ni and 1 eV on V)", "starting_structure": "a calculated one from the Alexandria database"}, "ground_state": {"method": "r²SCAN+U", "program": "dft", "energy_above_hull_meV_per_atom": 128, "magnetic_order": "antiferromagnetic"}, "notes_on_the_results": {"notes": ["The gap of these bands, 0.61 eV, is well under HSE06's, 1.97, but HSE06 can overstate the gaps of such compounds, so either may be the nearer.", "The magnetic cell is twice as large as the crystal's primitive cell. That folds the bands, so the next band can be the same one, brought from another wavevector."]}, "run_times": {"this_property": ["r²SCAN+U single point with band energies, 6 runs (24 atoms, 192 k-points, spin-polarised): from 41 s (bands at 1 k-point) to 2.6 min (bands at 320 k-points) on 16 vCPUs, summing to 8.6 min.", "BoltzTraP2, band interpolation and Boltzmann transport (24 atoms, 10 bands, 595 irreducible k-points): 15 s on 4 vCPUs (AMD EPYC).", "Together these used 2.3 vCPU-hours."]}}